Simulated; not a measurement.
{"formula": "Co3Ga2Al2", "space_group": "R-3m", "property": "magnetic moments under pressure", "method": {"name": "r²SCAN, from cells of slightly less and more volume with the shape and atoms relaxed, at 0 K", "program": "dft", "known_error": "In our tests of r²SCAN on three strongly magnetic metals, the net moment's fall with pressure was within 12% of the measured one in two of them, but three times too small in YFe₂, and in 29 crystals whose d ln m/d ln V was 1 or more, another meta-GGA found no magnetic order in half, and typically differed by a factor of two in the rest."}, "notes": ["The remaining notes are on the crystal's structure and ground state.", "r²SCAN puts the magnetic metals Cr, Fe and Co too low in energy beside many of their compounds, so one that has been made can seem unstable, most of all where that element is among its competing phases.", "r²SCAN can give a metal moments that are too large, or that the real one lacks, and can choose the wrong order."], "caution": "The crystal's structure or ground state is in some doubt; see the notes after the results.", "values": {"log_moment_slope_with_log_volume": 4.39, "hydrostatic_bulk_modulus_GPa": 133}, "structure": {"cell": {"a": 4.015, "c": 19.388}, "sites": [["Co", "3a", 0, 0, 0], ["Co", "6c", 0, 0, 0.2519], ["Ga", "6c", 0, 0, 0.127], ["Al", "6c", 0, 0, 0.3763]], "relaxed_in": "r²SCAN", "starting_structure": "a calculated one from the Alexandria database"}, "ground_state": {"method": "r²SCAN", "program": "dft", "energy_above_hull_meV_per_atom": 92, "magnetic_order": "antiferromagnetic"}, "notes_on_the_results": {"notes": ["With 2% less and more volume (steps of 0.02 in ln V), and the shape and atoms relaxed, in the same magnetic order, the pressure changes by +2.76 and −2.56 GPa, which is a bulk modulus of 133 GPa. Each 1% of volume changes a by 0.33% and c by 0.34%.", "The integral of the spin density's size, which is 0.36 μB per atom, changes by −9.50% when squeezed and by +8.06% when stretched, so d ln m/d ln V is 4.39.", "The remaining notes are on the crystal's structure and ground state.", "In its magnetic order, a distortion strains the crystal by up to 0.6% and shifts atoms by up to 0.03 Å, which is averaged out in the structure that is given."]}, "run_times": {"this_property": ["r²SCAN relaxation in a fixed cell, 7 runs (14 atoms, 490 k-points, spin-polarised): from 48 s (3 steps) to 73 s (4 steps) on 16 vCPUs (AMD EPYC), summing to 7.2 min."]}}